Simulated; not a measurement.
{"formula": "NaNi2(SeO4)2(OH)·H2O", "space_group": "Cm", "property": "band gap", "method": {"name": "HSE06, without phonons or spin–orbit coupling", "program": "dft", "known_error": "In our tests on 44 magnetic insulators of 3d metals, HSE06 missed the measured gap, mostly an edge of absorption, by 0.7 eV on average, and was usually too wide."}, "notes": ["Whether the gap is direct is judged in the zone of the magnetic cell, which is twice as large as the crystal's primitive cell and folds its bands.", "Excitations within a partly filled d shell can absorb light far below this gap.", "The remaining notes are on the crystal's structure and ground state.", "r²SCAN+U can choose the wrong magnetic order, or give one to a crystal that really has none."], "structure": {"cell": {"a": 8.864, "b": 6.255, "c": 7.509, "beta": 114.67}, "sites": [["Na", "2a", -0.0011, 0, -0.0007], ["Ni", "4b", 0.248, 0.248, 0.5013], ["H", "2a", 0.1837, 0, 0.7212], ["H", "2a", 0.8109, 0, 0.2739], ["H", "2a", 0.9849, 0, 0.4896], ["Se", "2a", 0.4129, 0, 0.2082], ["Se", "2a", 0.5852, 0, 0.7924], ["O", "2a", 0.1484, 0, 0.58], ["O", "2a", 0.2664, 0, 0.9889], ["O", "2a", 0.3189, 0, 0.3624], ["O", "2a", 0.6806, 0, 0.6397], ["O", "2a", 0.7316, 0, 0.0122], ["O", "2a", 0.8471, 0, 0.4161], ["O", "4b", 0.0295, 0.2835, 0.2497], ["O", "4b", 0.4689, 0.2167, 0.7506]], "relaxed_in": "r²SCAN+U (U = 2.4 eV on Ni)", "starting_structure": "a calculated one from the Materials Project"}, "values": {"band_gap_eV": 4.69, "gap_type": "direct", "least_direct_gap_eV": 4.69, "sizes_of_the_largest_moments_within_atomic_spheres_μB": {"Ni": 1.72}}, "ground_state": {"method": "r²SCAN+U", "program": "dft", "energy_above_hull_meV_per_atom": 0, "band_gap_eV": 3.48, "magnetic_order": "antiferromagnetic"}, "run_times": {"this_property": ["HSE06 single point with band energies (36 atoms, 18 k-points, bands at 6 k-points, spin-polarised): 3.0 min on 16 vCPUs (Intel Xeon)."]}}